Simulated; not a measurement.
{"formula": "MgMnZrS4", "space_group": "Imma", "property": "band gap and magnetic moments under pressure", "method": {"name": "r²SCAN, from cells of slightly less and more volume with the shape and atoms relaxed, at 0 K", "program": "dft", "known_error": "In our tests of r²SCAN on nine mostly stiff crystals without moments, the gap's dE/d ln V was on average 1.0 eV from the measured one and its dE/dP 7 meV per GPa, though a soft crystal's error per GPa can be many times that, and those tests say nothing of a magnet's slopes."}, "notes": ["The remaining notes are on the crystal's structure and ground state.", "r²SCAN can choose the wrong magnetic order, or give one to a crystal that really has none."], "caution": "The crystal's structure or ground state is in some doubt; see the notes after the results.", "structure": {"cell": {"a": 7.448, "b": 7.539, "c": 10.75}, "sites": [["Mg", "4e", 0, 0.25, 0.6403], ["Mn", "4c", 0.25, 0.25, 0.25], ["Zr", "4a", 0, 0, 0], ["S", "8h", 0, 0.0202, 0.2374], ["S", "8i", 0.2377, 0.25, 0.0019]], "relaxed_in": "r²SCAN", "starting_structure": "a calculated one from the Alexandria database"}, "values": {"gap_slope_with_pressure_meV_per_GPa": -48.3, "gap_slope_with_log_volume_eV": 3.36, "least_direct_gap_slope_with_log_volume_eV": 3.36, "log_moment_slope_with_log_volume": 0.16, "hydrostatic_bulk_modulus_GPa": 69.7}, "ground_state": {"method": "r²SCAN", "program": "dft", "energy_above_hull_meV_per_atom": 45, "band_gap_eV": 0.28, "magnetic_order": "antiferromagnetic"}, "notes_on_the_results": {"notes": ["With 1% less and more volume (steps of 0.01 in ln V), and the shape and atoms relaxed, in the same magnetic order, the pressure changes by +0.71 and −0.68 GPa, which is a bulk modulus of 69.7 GPa. Each 1% of volume changes a by 0.37%, b by 0.25% and c by 0.37%.", "The r²SCAN gap changes by −34 meV when squeezed and by +33 meV when stretched, so dE/d ln V is 3.36 eV and dE/dP is −48.3 meV per GPa.", "The gap stays direct, so the least direct gap has nearly the same slope.", "The integral of the spin density's size, which is 0.68 μB per atom, changes by −0.16% when squeezed and by +0.16% when stretched, so d ln m/d ln V is 0.16.", "The remaining notes are on the crystal's structure and ground state.", "Calculated moments can open a gap as narrow as this crystal's in one that is really a metal, as r²SCAN's do in TaSe₂, though a real gap may also be wider."]}, "run_times": {"this_property": ["r²SCAN relaxation in a fixed cell, 6 runs (28 atoms, 72 k-points, spin-polarised): from 22 s (1 step) to 72 s (4 steps) on 16 vCPUs, summing to 5.3 min.", "r²SCAN single point with band energies, 3 runs (28 atoms, 72 k-points, bands at 72 k-points, spin-polarised): 48 to 61 s each on 16 vCPUs (AMD EPYC), summing to 2.7 min.", "Together these used 2.1 vCPU-hours."]}}